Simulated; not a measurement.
{"formula": "BiInSnCl6", "space_group": "P-31c", "property": "orbital make-up of the electronic states", "method": {"name": "r²SCAN+rVV10, with Löwdin's projections of the states", "program": "our DFT code", "known_error": "In our tests on 61 crystals, our DFT code and VASP agreed within 0.05 eV on a centre and 1 point on a share nine times in ten, but another choice of orbitals often changes a share by 10 to 60% of itself, and typically moves a centre by 0.1 eV, or by 0.3 for an early metal's d and 0.7 for a metal's p."}, "notes": ["Our DFT code projects the states on free atoms' orbitals, made orthogonal by Löwdin's method, and our own script averages over energy, so counts and shares are approximate.", "A shell's centre is the mean energy of the middle 80% of its filled states, over all its element's atoms, and its marks are the means around their 10% and 90% points. Its count includes its share of the bonds, so a formally empty shell has one too.", "Energies are from the valence-band top, and states are counted down to −17 eV. A shell may have gaps between its marks, so its centre is a mean and needn't be a level. Weight in a distant band can pull a mark far out, and the centre too.", "The shares of the highest filled and the lowest empty state are means over any states that are degenerate with them. Those within 0.3 eV can differ, since a flatter band nearby can outweigh that state.", "The rest of the states lies in shells that aren't named, such as most elements' outer s, or in no orbital, as between the atoms.", "These states are calculated without spin–orbit coupling, which would split Bi 6p, In 5p and Sn 5p.", "The remaining notes are on the crystal's structure and ground state.", "Without spin–orbit coupling, the gap in r²SCAN+rVV10 of a compound of Pb, Bi or Po can be far wider than the real one, as it is in PbTe and Bi₂Te₃.", "With spin–orbit coupling a gap in r²SCAN+rVV10 is usually too narrow, so it needn't be nearer the real one than the gap without."], "values": {"filled_shells": {"Bi 6s": {"electrons_per_atom": 2.0, "centre_eV": -10.29, "lower_mark_eV": -14.1, "upper_mark_eV": -3.0}, "Bi 6p": {"electrons_per_atom": 1.8, "centre_eV": null, "lower_mark_eV": null, "upper_mark_eV": -3.9}, "In 5s": {"electrons_per_atom": 1.9, "centre_eV": -2.28, "lower_mark_eV": -5.2, "upper_mark_eV": -0.5}, "In 5p": {"electrons_per_atom": 0.7, "centre_eV": null, "lower_mark_eV": null, "upper_mark_eV": -2.5}, "Sn 5s": {"electrons_per_atom": 2.0, "centre_eV": -5.12, "lower_mark_eV": -7.6, "upper_mark_eV": -0.8}, "Sn 5p": {"electrons_per_atom": 1.3, "centre_eV": null, "lower_mark_eV": null, "upper_mark_eV": -3.3}, "Cl 3p": {"electrons_per_atom": 5.4, "centre_eV": -3.25, "lower_mark_eV": -5.0, "upper_mark_eV": -1.9}}, "shares_within_0.3_eV_of_the_valence_band_top_percent": {"Cl 3p": 47, "In 5s": 36, "Sn 5s": 12, "Bi 6s": 1, "Bi 6p": 1, "Sn 5p": 1, "the rest": 2}, "shares_within_0.3_eV_of_the_conduction_band_bottom_percent": {"Bi 6p": 40, "Sn 5p": 23, "In 5p": 15, "Cl 3p": 10, "the rest": 12}, "shares_of_the_highest_filled_state_percent": {"Cl 3p": 49, "In 5s": 36, "Sn 5s": 12, "Bi 6s": 2, "the rest": 1}, "shares_of_the_lowest_empty_state_percent": {"Bi 6p": 36, "Sn 5p": 28, "In 5p": 17, "Cl 3p": 6, "the rest": 13}}, "structure": {"cell": {"a": 7.22, "c": 12.954}, "sites": [["Bi", "2c", "1/3", "2/3", 0.25], ["In", "2b", 0, 0, 0], ["Sn", "2d", "2/3", "1/3", 0.25], ["Cl", "12i", 0.013, 0.3718, 0.1287]], "relaxed_in": "r²SCAN+rVV10", "starting_structure": "a calculated one from the Alexandria database"}, "ground_state": {"method": "r²SCAN+rVV10", "program": "our DFT code", "energy_above_hull_meV_per_atom": 111, "magnetic_order": "none"}, "notes_on_the_results": {"notes": ["Part of Bi 6p lies far down, among the s bands, which pull its lower mark down to −15.6 eV, and can pull its centre too, which comes out at −5.99 eV, so neither is given as a value.", "Part of In 5p lies far down, among the s bands, which pull its lower mark down to −15.7 eV, and can pull its centre too, which comes out at −6.05 eV, so neither is given as a value.", "Part of Sn 5p lies far down, among the s bands, which pull its lower mark down to −15.6 eV, and can pull its centre too, which comes out at −5.59 eV, so neither is given as a value."]}, "run_times": {"this_property": ["Our DFT code, r²SCAN+rVV10 single point with density of states (18 atoms, 48 k-points, 405-point k-mesh for the density of states): 13 s on 16 vCPUs (AMD EPYC)."]}}